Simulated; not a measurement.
{"material": "amorphous SiO₂/largely crystalline HfO₂ with an oxide layer of 75% Mo and 25% V", "family": "dipole layers between amorphous silica and largely crystalline hafnia", "design": {"dopant": "V", "codopant": "Mo", "share": 75}, "added_cations_1e14_per_cm2": {"Mo": 5.44, "V": 1.81}, "method": "Learned potentials made this structure. NEP89 quenched the two films, and PET-MAD relaxed them, and then, with every mass set to 25 u, melted the middle of the stack at 5000 K, held it at 3200 K for 4.5 ps, cooled it to 1400 K in 9 ps and then to 100 K, and relaxed it. r²SCAN at 500 eV (PAW, Γ point, dipole correction) then relaxed it for up to 12 steps, towards 0.12 eV/Å. Atoms tagged 0 stayed where the potentials put them, and those tagged 2 moved as one body. The undoped stacks' and crystalline oxides' values were calculated beforehand in the DFT code, with the same PAW files. A threshold shift is the vacuum step of a blank, which is the same stack with a layer of HfO₂, less this stack's.", "check_against_measurements": "This method missed its check: for six elements, differences between mean shifts were 0.32 V off, where 0.25 was allowed and predicting no change gives 0.44. That supports a large change's direction, and not its size. The other quantities are unchecked. No measured shift was compared for Mo. No measured shift was compared for V.", "limits": "There is no silicon channel, gate metal or fixed charge, and the layer was put at the interface by hand. The potentials have no explicit long-range electrostatics. PET-MAD's energies favour large dipoles more than r²SCAN's do, so it probably exaggerates differences between layers. The slab's free faces can set its gap. The melt's height is fixed by an assumed volume for each oxide, which the added thickness mostly repeats.", "note": "This is one small glass. Its step scatters from glass to glass by 0.6 to 1.2 V, depending on the layer, so only the mean of many is a prediction. A state's shares are as the DFT code divides it among the atoms, and another division would give other shares.", "zero_of_the_shifts": "The blank only adds HfO₂ to HfO₂, which should shift nothing, yet its vacuum step lies 0.26 ± 0.05 V from that of the stack with no layer, for an unknown cause. So the zero of these shifts is unsure by about that much, and those from the blank were mostly more negative than the measured ones. This layer's mean shift is negative from the blank and positive from the stack with no layer, so the calculation doesn't show which way it moves a threshold.", "threshold_shift_of_all_cells_V": {"mean": -0.216, "standard_error": 0.086, "cells": 121, "mean_from_the_stack_with_no_layer": 0.033}, "r2SCAN": {"vacuum_step_hafnia_less_silica_eV": -1.857, "slab_gap_eV": 1.357, "highest_filled_state_shares": {"Si": 0.0, "O": 0.97, "Hf": 0.0, "Mo": 0.03, "V": 0.0}, "lowest_empty_state_shares": {"Si": 0.0, "O": 0.23, "Hf": 0.03, "Mo": 0.01, "V": 0.73}, "threshold_shift_V": 0.895, "largest_force_left_eV_per_angstrom": 0.101, "dopants": {"Mo": {"effective_coordination_number": 3.7, "oxygen_bond_angstrom": 1.767, "share_of_its_oxygens_on_Si": 0.09, "share_of_its_oxygens_on_Hf": 0.36}, "V": {"effective_coordination_number": 3.88, "oxygen_bond_angstrom": 1.743, "share_of_its_oxygens_on_Si": 0.0, "share_of_its_oxygens_on_Hf": 0.67}}, "Si_O_Si_bridges": 47, "oxygens_on_one_Si": 2, "O_O_bonds": 0}, "structure_from_the_learned_potentials": {"cell_angstrom": [10.5, 10.5, 31.0], "elements": "Si O Si O O Si Si O Si O O O O Si O Si O O O O Si O Si O O Si Si Si O O O O Si O O Si O O O Si O O O Si O Si O O O O O O O Si Si O O O O O O O Si Si Si O Si O O Si O O Hf Hf Hf Hf Hf O O O Hf Hf O Hf Hf O O O O O O Hf O O O O O O Hf Hf O Hf O O O O O O Hf O O O Hf O Hf O Hf Hf O O O O O Hf O Hf O O O O O Hf Hf O Hf Hf O O O O O O O O Mo O O O O Mo O O O O Mo O O O O O O O Mo O O O V V O O Mo O O Mo O", "tags": "1111001010010000000001011110000101010010101000101011001100011111111100112221222221112211211212121111121211121212221211212212121212211221211121221111111111111111111111111111111", "positions_angstrom": [[6.923, 4.743, 9.264], [4.724, 2.62, 12.007], [0.98, 0.79, 11.898], [0.684, 10.014, 12.888], [0.617, 8.298, 5.934], [5.634, 7.336, 8.614], [5.046, 4.168, 11.596], [6.863, 6.361, 9.064], [9.772, 9.31, 13.34], [8.092, 10.269, 8.01], [0.619, 5.64, 6.069], [5.212, 8.149, 9.938], [3.835, 1.949, 5.443], [0.667, 4.243, 6.9], [4.625, 6.351, 7.788], [8.202, 0.136, 6.416], [4.425, 3.103, 7.685], [7.179, 9.641, 5.604], [0.771, 4.534, 8.498], [8.822, 2.155, 8.644], [4.677, 1.736, 8.523], [5.49, 4.287, 9.992], [8.435, 2.931, 7.277], [2.89, 9.235, 9.558], [6.37, 4.624, 12.414], [2.85, 6.354, 11.614], [3.84, 1.402, 11.403], [1.352, 7.004, 6.53], [7.817, 1.752, 6.293], [5.42, 7.312, 5.442], [9.778, 3.491, 6.577], [0.604, 8.467, 10.448], [3.579, 0.453, 6.086], [7.738, 2.44, 12.308], [2.006, 3.444, 6.467], [4.019, 8.933, 10.69], [9.753, 10.49, 5.935], [1.272, 7.04, 8.163], [3.536, 7.822, 11.764], [5.799, 8.831, 6.008], [7.123, 9.796, 15.804], [2.869, 7.014, 5.981], [4.41, 10.347, 11.427], [7.788, 0.97, 9.058], [6.238, 1.427, 8.847], [0.658, 9.84, 6.431], [8.025, 4.311, 10.378], [2.009, 0.063, 5.877], [10.33, 6.131, 10.353], [0.725, 9.852, 8.04], [8.134, 0.543, 10.564], [8.593, 10.391, 13.003], [3.978, 0.544, 7.664], [3.627, 3.347, 6.289], [0.192, 7.274, 11.471], [1.033, 0.445, 10.321], [5.976, 8.555, 7.601], [4.214, 4.76, 5.69], [7.401, 4.099, 7.8], [1.411, 6.61, 12.346], [8.136, 4.255, 18.014], [3.753, 1.804, 9.841], [7.814, 4.033, 11.97], [1.054, 5.897, 9.298], [8.644, 1.159, 11.982], [3.842, 5.159, 12.065], [1.307, 9.579, 9.522], [8.998, 4.734, 12.787], [4.566, 9.791, 5.526], [4.319, 6.324, 6.186], [10.174, 1.742, 12.027], [2.464, 5.917, 10.091], [6.77, 4.438, 24.026], [9.358, 2.684, 25.125], [4.108, 9.687, 25.117], [10.366, 2.586, 21.31], [9.36, 9.684, 25.122], [8.211, 0.938, 25.55], [5.361, 6.185, 23.542], [2.64, 6.186, 23.737], [1.524, 4.438, 24.029], [2.405, 8.001, 20.394], [3.352, 6.063, 20.123], [7.7, 0.954, 20.257], [9.357, 6.183, 25.124], [5.402, 4.44, 25.501], [1.41, 4.371, 21.709], [3.464, 2.81, 20.274], [0.151, 7.939, 25.491], [3.974, 7.958, 21.666], [4.024, 4.517, 21.852], [1.524, 7.938, 24.021], [0.39, 2.748, 17.285], [8.21, 4.438, 25.553], [1.214, 9.675, 20.115], [0.151, 4.433, 25.498], [8.807, 3.192, 15.47], [1.238, 0.945, 21.951], [5.297, 6.257, 21.288], [8.872, 2.597, 17.374], [4.018, 0.829, 21.584], [6.773, 7.932, 24.022], [2.512, 9.33, 16.17], [2.637, 2.689, 23.741], [6.487, 0.913, 21.937], [8.351, 8.304, 17.821], [5.719, 5.046, 19.44], [0.113, 2.68, 23.543], [2.434, 0.826, 20.273], [7.892, 6.183, 23.731], [6.536, 7.929, 21.822], [5.358, 2.695, 23.541], [6.774, 0.937, 24.023], [2.637, 9.688, 23.729], [10.249, 9.752, 21.469], [5.4, 0.939, 25.49], [7.726, 4.289, 19.937], [5.151, 9.622, 21.372], [8.211, 7.93, 25.55], [8.965, 9.883, 19.851], [7.886, 2.689, 23.736], [2.961, 7.941, 25.548], [9.146, 8.046, 21.523], [4.108, 2.689, 25.127], [1.136, 7.854, 21.936], [1.522, 0.937, 24.023], [9.699, 8.953, 14.926], [2.96, 0.936, 25.548], [4.395, 2.87, 17.884], [0.11, 9.688, 23.537], [5.401, 7.938, 25.494], [7.762, 8.197, 19.874], [5.135, 2.64, 21.509], [2.96, 4.44, 25.558], [4.109, 6.188, 25.127], [10.096, 6.28, 21.336], [5.36, 9.683, 23.534], [2.122, 4.284, 18.726], [2.335, 7.935, 18.308], [6.528, 4.546, 21.849], [0.116, 6.182, 23.544], [1.072, 2.238, 19.797], [0.151, 0.932, 25.497], [7.884, 9.684, 23.74], [5.516, 1.89, 16.963], [6.441, 2.6, 20.062], [7.114, 1.564, 17.798], [5.774, 2.585, 15.454], [8.947, 6.116, 15.352], [8.634, 9.405, 16.421], [4.708, 8.114, 17.281], [8.975, 2.481, 19.635], [6.405, 6.063, 17.059], [4.73, 0.253, 16.838], [1.96, 6.104, 18.048], [3.693, 9.624, 19.641], [8.382, 6.25, 20.051], [0.661, 4.62, 14.64], [9.315, 0.414, 17.022], [9.35, 4.363, 21.373], [0.86, 6.464, 19.726], [2.498, 0.896, 18.101], [9.476, 4.686, 14.612], [5.808, 7.412, 19.501], [9.615, 7.912, 12.496], [0.859, 6.026, 16.808], [2.786, 4.397, 20.652], [5.314, 6.255, 18.148], [3.644, 5.851, 17.362], [6.443, 9.885, 19.856], [2.117, 2.619, 17.602], [9.155, 1.011, 21.747], [2.639, 2.763, 16.021], [3.569, 9.4, 17.472], [2.423, 1.443, 12.208]]}, "structure_after_r2SCAN": {"cell_angstrom": [10.5, 10.5, 31.0], "elements": "Si O Si O O Si Si O Si O O O O Si O Si O O O O Si O Si O O Si Si Si O O O O Si O O Si O O O Si O O O Si O Si O O O O O O O Si Si O O O O O O O Si Si Si O Si O O Si O O Hf Hf Hf Hf Hf O O O Hf Hf O Hf Hf O O O O O O Hf O O O O O O Hf Hf O Hf O O O O O O Hf O O O Hf O Hf O Hf Hf O O O O O Hf O Hf O O O O O Hf Hf O Hf Hf O O O O O O O O Mo O O O O Mo O O O O Mo O O O O O O O Mo O O O V V O O Mo O O Mo O", "tags": "1111001010010000000001011110000101010010101000101011001100011111111100112221222221112211211212121111121211121212221211212212121212211221211121221111111111111111111111111111111", "positions_angstrom": [[6.95, 4.746, 9.269], [4.804, 2.627, 12.015], [1.047, 0.865, 11.847], [0.783, 10.081, 12.829], [0.617, 8.298, 5.934], [5.634, 7.336, 8.614], [5.107, 4.184, 11.609], [6.863, 6.361, 9.064], [9.89, 9.383, 13.311], [8.092, 10.269, 8.01], [0.619, 5.64, 6.069], [5.231, 8.153, 9.941], [3.835, 1.949, 5.443], [0.667, 4.243, 6.9], [4.625, 6.351, 7.788], [8.202, 0.136, 6.416], [4.425, 3.103, 7.685], [7.179, 9.641, 5.604], [0.771, 4.534, 8.498], [8.822, 2.155, 8.644], [4.677, 1.736, 8.523], [5.529, 4.283, 10.004], [8.435, 2.931, 7.277], [2.914, 9.225, 9.545], [6.434, 4.654, 12.421], [2.878, 6.354, 11.612], [3.89, 1.43, 11.405], [1.352, 7.004, 6.53], [7.817, 1.752, 6.293], [5.42, 7.312, 5.442], [9.778, 3.491, 6.577], [0.616, 8.525, 10.454], [3.579, 0.453, 6.086], [7.8, 2.473, 12.332], [2.006, 3.444, 6.467], [4.037, 8.941, 10.686], [9.753, 10.49, 5.935], [1.272, 7.04, 8.163], [3.551, 7.828, 11.755], [5.799, 8.831, 6.008], [7.692, 10.427, 15.976], [2.869, 7.014, 5.981], [4.418, 10.361, 11.423], [7.788, 0.97, 9.058], [6.238, 1.427, 8.847], [0.658, 9.84, 6.431], [8.065, 4.332, 10.384], [2.009, 0.063, 5.877], [10.347, 6.178, 10.353], [0.725, 9.852, 8.04], [8.145, 0.565, 10.572], [8.688, 10.441, 13.006], [3.978, 0.544, 7.664], [3.627, 3.347, 6.289], [0.231, 7.319, 11.462], [1.117, 0.5, 10.281], [5.976, 8.555, 7.601], [4.214, 4.76, 5.69], [7.401, 4.099, 7.8], [1.437, 6.635, 12.338], [8.796, 4.573, 18.005], [3.773, 1.827, 9.849], [7.882, 4.065, 11.982], [1.063, 5.897, 9.296], [8.698, 1.198, 11.965], [3.892, 5.172, 12.06], [1.34, 9.607, 9.508], [9.097, 4.748, 12.783], [4.566, 9.791, 5.526], [4.319, 6.324, 6.186], [10.224, 1.793, 11.975], [2.471, 5.908, 10.098], [7.4, 4.848, 24.058], [9.987, 3.095, 25.157], [4.736, 10.098, 25.15], [11.012, 2.99, 21.348], [9.989, 10.095, 25.154], [8.84, 1.349, 25.582], [5.99, 6.596, 23.574], [3.269, 6.597, 23.769], [2.153, 4.848, 24.061], [3.037, 8.384, 20.408], [4.03, 6.444, 20.124], [8.346, 1.359, 20.284], [9.986, 6.594, 25.156], [6.031, 4.851, 25.533], [2.061, 4.782, 21.734], [4.14, 3.239, 20.292], [0.78, 8.35, 25.523], [4.602, 8.352, 21.687], [4.663, 4.934, 21.904], [2.153, 8.349, 24.053], [1.092, 3.15, 17.28], [8.839, 4.848, 25.585], [1.864, 10.072, 20.154], [0.78, 4.844, 25.531], [9.412, 3.248, 15.495], [1.878, 1.351, 21.978], [5.949, 6.658, 21.33], [9.585, 2.904, 17.439], [4.658, 1.24, 21.59], [7.402, 8.343, 24.055], [3.158, 9.749, 16.201], [3.266, 3.1, 23.773], [7.118, 1.329, 21.966], [8.887, 8.702, 17.857], [6.404, 5.452, 19.461], [0.742, 3.09, 23.575], [3.07, 1.227, 20.3], [8.521, 6.594, 23.763], [7.17, 8.327, 21.86], [5.987, 3.106, 23.574], [7.403, 1.348, 24.055], [3.266, 10.099, 23.762], [10.886, 10.155, 21.5], [6.029, 1.35, 25.522], [8.413, 4.694, 19.927], [5.782, 10.022, 21.408], [8.84, 8.341, 25.582], [9.614, 10.28, 19.88], [8.515, 3.1, 23.768], [3.59, 8.352, 25.58], [9.784, 8.446, 21.563], [4.737, 3.1, 25.159], [1.774, 8.247, 21.956], [2.15, 1.348, 24.055], [9.95, 9.12, 14.926], [3.59, 1.346, 25.581], [5.18, 3.188, 17.957], [0.738, 10.099, 23.569], [6.03, 8.348, 25.526], [8.41, 8.597, 19.913], [5.795, 3.056, 21.542], [3.589, 4.851, 25.59], [4.738, 6.599, 25.159], [10.75, 6.685, 21.357], [5.989, 10.094, 23.566], [2.801, 4.688, 18.757], [2.932, 8.322, 18.302], [7.17, 4.963, 21.883], [0.745, 6.593, 23.576], [1.742, 2.666, 19.84], [0.78, 1.343, 25.529], [8.512, 10.095, 23.773], [6.283, 2.195, 17.055], [7.117, 3.032, 20.117], [7.862, 1.851, 17.97], [6.577, 2.921, 15.572], [9.755, 6.098, 15.274], [9.18, 9.819, 16.477], [5.328, 8.496, 17.296], [9.663, 2.881, 19.69], [7.115, 6.51, 17.123], [5.364, 0.634, 16.908], [2.634, 6.493, 18.028], [4.326, 10.006, 19.652], [9.061, 6.654, 20.047], [1.167, 4.455, 14.234], [10.082, 0.718, 17.045], [10.005, 4.774, 21.411], [1.526, 6.835, 19.743], [3.159, 1.315, 18.134], [10.002, 4.65, 14.442], [6.442, 7.824, 19.542], [9.689, 7.966, 12.528], [1.626, 6.313, 16.718], [3.444, 4.805, 20.683], [5.996, 6.659, 18.194], [4.317, 6.258, 17.391], [7.088, 10.281, 19.918], [2.806, 3.048, 17.65], [9.796, 1.41, 21.784], [3.401, 3.262, 16.107], [4.208, 9.79, 17.506], [2.473, 1.526, 12.202]]}, "run_times": ["melt and quench of 2 cells with the learned potential PET-MAD, 64 runs (175 atoms): 3,344 to 6,126 s each on 4 vCPUs (AMD EPYC, Intel Xeon).", "r²SCAN relaxation, 128 runs (175 atoms): 108 to 1,922 s each on 16 vCPUs (AMD EPYC, Intel Xeon).", "HSE06 single point, 3 runs (175 atoms): 608 to 1,364 s each on 16 vCPUs (AMD EPYC, Intel Xeon)."]}